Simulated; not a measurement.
{"formula": "MnV(PO4)2(OH)2", "space_group": "P-1", "property": "band gap", "method": {"name": "HSE06, without phonons or spin–orbit coupling", "program": "dft", "known_error": "In our tests on 44 magnetic insulators of 3d metals, HSE06 missed the measured gap, mostly an edge of absorption, by 0.7 eV on average, and was usually too wide."}, "notes": ["The least direct gap is taken within one spin.", "HSE06's band edges were sought on its k-mesh, at points where the ground state's bands lie at or near their edges, and where its own levels pointed to a narrower gap. So a place that symmetry doesn't fix is usually taken from those bands, and is only rough.", "Excitations within a partly filled d shell can absorb light far below this gap.", "Coordinates of k are in the reciprocal axes of the conventional cell.", "The remaining notes are on the crystal's structure and ground state.", "r²SCAN+U can choose the wrong magnetic order, or give one to a crystal that really has none."], "values": {"band_gap_eV": 2.75, "gap_type": "indirect", "valence_top_at": "zone-boundary point k = (−0.5, 0.5, 0.5)", "conduction_bottom_at": "zone-boundary point k = (0.5, −0.5, 0)", "least_direct_gap_eV": 2.87, "least_direct_gap_at": "near k = (−0.53, 0.31, 0.46)", "sizes_of_the_largest_moments_within_atomic_spheres_μB": {"Mn": 2.63, "V": 0.8}}, "structure": {"cell": {"a": 5.112, "b": 5.168, "c": 7.116, "alpha": 106.02, "beta": 107.83, "gamma": 100.69}, "sites": [["Mn", "1a", 0, 0, 0], ["V", "1b", 0, 0, 0.5], ["H", "2i", 0.3291, 0.9599, 0.3066], ["P", "2i", 0.3259, 0.6724, 0.7696], ["O", "2i", 0.1082, 0.6863, 0.8766], ["O", "2i", 0.1231, 0.9435, 0.2635], ["O", "2i", 0.2538, 0.3642, 0.6259], ["O", "2i", 0.3093, 0.8602, 0.6334], ["O", "2i", 0.3671, 0.2386, 0.0673]], "relaxed_in": "r²SCAN+U (U = 1.7 eV on Mn and 1 eV on V)", "starting_structure": "a calculated one from the Materials Project"}, "ground_state": {"method": "r²SCAN+U", "program": "dft", "energy_above_hull_meV_per_atom": 46, "band_gap_eV": 1.24, "magnetic_order": "ferromagnetic"}, "notes_on_the_results": {"notes": ["Both edges belong to the majority spin."]}, "run_times": {"this_property": ["HSE06 single point with band energies (16 atoms, 48 k-points, bands at 5 k-points, spin-polarised): 54 s on 16 vCPUs (Intel Xeon)."]}}